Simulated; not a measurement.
{"formula": "C7H10Cl2F6N3O4P3", "space_group": "P2_1", "property": "relaxed structure and formation energy", "method": {"name": "r²SCAN+rVV10", "program": "dft", "known_error": "On molecular and organic crystals with hydrogen in our tests, none with a Hubbard U, it put 14 formation energies 0.1 eV per atom below their measured enthalpies, and made volumes 5% too small, on average. Its competing phases and elements may have used any of our builds. Put on one zero, their energies agreed within 0.13 meV per atom in nine of ten, but about one magnetic run in fifty ended in another state."}, "notes": ["The hull is built from a list of measured and predicted phases of these elements, in the same method. Most of those were relaxed by a learned potential and then loosely by DFT, which in a few left the potential's cell as it was.", "The formation energy leaves out zero-point energy, which matters with so much hydrogen.", "The cohesive energy is relative to free atoms, and not to free molecules.", "An organic compound can lie far above the hull and still keep, since its bonds change only over high barriers.", "The groups are judged by their atoms' distances, and leave out bonds to metals.", "A label such as C1 counts that element's sites, in the structure's order.", "Our list of phases has no other structure of this formula, so none was compared.", "In a crystal of molecules, the gap in r²SCAN+rVV10 was typically 35 to 45% narrower than by G₀W₀ in our tests."], "values": {"formation_energy_eV_per_atom": -0.86, "energy_above_hull_meV_per_atom": 380, "cohesive_energy_eV_per_atom": 4.34, "band_gap_eV": 5.86, "gap_is_direct": false, "least_direct_gap_eV": 5.88, "density_g_per_cm3": 2.06, "volume_Å3_per_atom": 10.98, "magnetic_order": "none", "covalent_groups_of_non_metals_per_formula_unit": {"C7H10Cl2F6N3O4P3": 1}, "dimensions_of_bonding": 0, "is_polar": true, "nearest_neighbours_Å": {"C–H": 1.08, "C–F": 1.35, "C–O": 1.43, "P–N": 1.57, "P–O": 1.57, "P–Cl": 2.01}, "neighbours": {"C1, C2 and C3": "2 F at 1.35 to 1.37 Å (108° apart) and 2 C at 1.52 to 1.56 Å", "C4 and C5": "2 H at 1.09 Å (109° apart), 1 O at 1.43 Å and 1 C at 1.52 Å (O–C–C 109°)", "C6 and C7": "3 H at 1.08 to 1.09 Å and 1 O at 1.44 to 1.45 Å", "H1, H2, H3, H4, H5, H6, H7, H8, H9 and H10": "1 C at 1.08 to 1.09 Å", "P1 and P3": "2 N at 1.57 to 1.59 Å, 1 O at 1.59 to 1.60 Å and 1 Cl at 2.01 Å", "P2": "2 O at 1.57 and 1.58 Å and 2 N at 1.59 and 1.60 Å", "O1, O2, O3 and O4": "1 C at 1.43 to 1.45 Å and 1 P at 1.57 to 1.60 Å (C–O–P 118 to 122°)", "N1, N2 and N3": "2 P at 1.57 to 1.60 Å (118 to 122° apart)", "Cl1 and Cl2": "1 P at 2.01 Å", "F1, F2, F3, F4, F5 and F6": "1 C at 1.35 to 1.37 Å"}, "lowest_mixture_of_other_formulas": [{"formula": "PNH3F5", "space_group": "P2_1/c", "share_of_atoms": 0.343, "formation_energy_eV_per_atom": -1.989, "structure_is_from": "the Materials Project"}, {"formula": "NH4Cl", "space_group": "P-43m", "share_of_atoms": 0.274, "formation_energy_eV_per_atom": -0.706, "structure_is_from": "the Materials Project"}, {"formula": "C", "share_of_atoms": 0.2}, {"formula": "P2O5", "space_group": "Pnma", "share_of_atoms": 0.147, "formation_energy_eV_per_atom": -2.163, "structure_is_from": "the Materials Project"}, {"formula": "POCl3", "space_group": "Pnma", "share_of_atoms": 0.019, "formation_energy_eV_per_atom": -1.275}, {"formula": "PON", "space_group": "I2_12_12_1", "share_of_atoms": 0.017, "formation_energy_eV_per_atom": -1.325, "structure_is_from": "the Materials Project"}], "energy_above_that_mixture_meV_per_atom": 380}, "structure": {"cell": {"a": 7.794, "b": 12.534, "c": 8.499, "beta": 112.17}, "sites": [["C", "2a", 0.0523, 0, 0.0518], ["C", "2a", 0.1612, 0.4991, 0.9959], ["C", "2a", 0.1681, 0.1025, 0.1258], ["C", "2a", 0.1908, 0.1441, 0.3001], ["C", "2a", 0.2415, 0.5067, 0.8593], ["C", "2a", 0.2987, 0.7124, 0.4141], ["C", "2a", 0.3886, 0.8032, 0.9678], ["H", "2a", 0.0572, 0.1637, 0.3054], ["H", "2a", 0.1551, 0.695, 0.3343], ["H", "2a", 0.1948, 0.5789, 0.7836], ["H", "2a", 0.2727, 0.2172, 0.319], ["H", "2a", 0.3445, 0.7863, 0.3739], ["H", "2a", 0.3877, 0.6468, 0.4104], ["H", "2a", 0.3915, 0.5111, 0.9266], ["H", "2a", 0.3664, 0.7663, 0.0742], ["H", "2a", 0.4013, 0.8893, 0.9851], ["H", "2a", 0.5126, 0.7707, 0.955], ["P", "2a", 0.1079, 0.4218, 0.5552], ["P", "2a", 0.213, 0.8158, 0.6378], ["P", "2a", 0.2183, 0.0305, 0.5696], ["O", "2a", 0.195, 0.4127, 0.7574], ["O", "2a", 0.2263, 0.779, 0.8197], ["O", "2a", 0.2902, 0.0678, 0.426], ["O", "2a", 0.3163, 0.7213, 0.5891], ["N", "2a", -0.0004, 0.8154, 0.5171], ["N", "2a", -0.0013, 0.032, 0.4973], ["N", "2a", 0.3238, 0.9244, 0.6476], ["Cl", "2a", 0.3088, 0.1472, 0.7433], ["Cl", "2a", 0.3357, 0.4291, 0.4979], ["F", "2a", 0.0767, 0.9794, 0.9049], ["F", "2a", 0.096, 0.1829, 0.0136], ["F", "2a", 0.127, 0.9181, 0.16], ["F", "2a", 0.2203, 0.4067, 0.0826], ["F", "2a", 0.2335, 0.5813, 0.1053], ["F", "2a", 0.3402, 0.08, 0.1271]], "relaxed_in": "r²SCAN+rVV10", "before_relaxation": {"source": "a measured one from the Crystallography Open Database", "space_group": "P2_1", "cell": {"a": 7.856, "b": 12.729, "c": 8.657, "beta": 111.41}, "sites": [["C", "2a", 0.0552, 0, 0.063], ["C", "2a", 0.1547, 0.499, 0.9815], ["C", "2a", 0.1699, 0.1001, 0.1352], ["C", "2a", 0.1916, 0.141, 0.3057], ["C", "2a", 0.2353, 0.5055, 0.8468], ["C", "2a", 0.2938, 0.7137, 0.4078], ["C", "2a", 0.3924, 0.7948, 0.9516], ["H", "2a", 0.0698, 0.1537, 0.3116], ["H", "2a", 0.165, 0.7027, 0.3383], ["H", "2a", 0.187, 0.5682, 0.7769], ["H", "2a", 0.2593, 0.2083, 0.3268], ["H", "2a", 0.338, 0.7782, 0.3731], ["H", "2a", 0.3663, 0.6538, 0.3955], ["H", "2a", 0.37, 0.512, 0.8978], ["H", "2a", 0.3713, 0.7757, 0.0529], ["H", "2a", 0.4285, 0.8687, 0.9572], ["H", "2a", 0.4899, 0.7506, 0.9412], ["P", "2a", 0.1033, 0.421, 0.5504], ["P", "2a", 0.2123, 0.8157, 0.6316], ["P", "2a", 0.2182, 0.0273, 0.5682], ["O", "2a", 0.1876, 0.4127, 0.747], ["O", "2a", 0.2268, 0.7787, 0.8096], ["O", "2a", 0.2891, 0.0656, 0.4279], ["O", "2a", 0.3117, 0.7231, 0.5798], ["N", "2a", 0.0011, 0.8157, 0.5182], ["N", "2a", 0.002, 0.0292, 0.5015], ["N", "2a", 0.3218, 0.9221, 0.6404], ["Cl", "2a", 0.3065, 0.1405, 0.7387], ["Cl", "2a", 0.3267, 0.4279, 0.492], ["F", "2a", 0.0803, 0.9792, 0.9189], ["F", "2a", 0.1006, 0.1793, 0.0259], ["F", "2a", 0.1278, 0.9193, 0.1675], ["F", "2a", 0.2148, 0.4096, 0.0688], ["F", "2a", 0.2256, 0.581, 0.0866], ["F", "2a", 0.3392, 0.0779, 0.1342]]}}, "measured": ["Measured at 130 K: a = 7.856 Å, b = 12.729 Å, c = 8.657 Å and β = 111.41° (Dalton transactions, 2013; COD 7024008). The relaxed volume is 4.6% smaller. In the measured cell, the relaxed fractional coordinates put every atom but H within 0.18 Å of its measured place, and every H within 0.45 Å. A measured place of H is often rough, above all where it was found with X-rays, which hardly see H and put it too near the atom that it is bonded to."], "notes_on_the_results": {"notes": ["DFT reaches this structure both by itself and after a learned potential has taken the relaxation's first steps. No distortion of lower symmetry was looked for, except any that an order of spins or orbitals brings, so the crystal may be unstable against one.", "Through their 1 O, 2 N and 1 Cl, P1 and P3 each share corners with 2 P (P–N–P 118 to 122°). Through its 2 O and 2 N, P2 shares corners with 2 P (P–N–P 121 to 122°). That count leaves out C and F.", "The strongest bonds, judged by their lengths, form separate C₇H₁₀P₃O₄N₃Cl₂F₆ groups, and the shortest contact between those is H–H at 2.14 Å. Between atoms other than H it is F–F at 2.95 Å.", "The formation energy is relative to graphite, H₂ molecules, black P (measured enthalpies usually start from red P or else from white P, which lies higher), O₂ molecules, N₂ molecules, Cl₂ molecules and F₂ molecules.", "No moments survive from a start with parallel spins.", "The band gap is indirect, from the zone-boundary point k = (0.5, 0, 0) to the zone-boundary point k = (0, 0, 0.5). The least direct gap lies at the zone-boundary point k = (0, 0, 0.5). Here k is in the reciprocal axes of the conventional cell."]}, "run_times": {"relaxation_and_ground_state": ["The learned potential PET-MAD, first guess at the structure, which DFT may not use (70 atoms): 73 s on 4 vCPUs (AMD EPYC).", "r²SCAN+rVV10 single point, 2 runs (70 atoms, 12 k-points, spin-polarised): 37 to 53 s each on 16 vCPUs (Intel Xeon).", "r²SCAN+rVV10 relaxation, 3 runs (70 atoms): from 44 s (48 k-points, 2 steps) to 61 s (12 k-points, 11 steps) on 16 vCPUs (Intel Xeon), summing to 2.6 min.", "r²SCAN+rVV10 single point with band energies, 3 runs (70 atoms, 12 k-points): from 31 s (bands at 17 k-points) to 2.0 min (bands at 63 k-points) on 16 vCPUs, summing to 3.3 min.", "Together these used 2.0 vCPU-hours."]}}